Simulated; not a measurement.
{"material": "amorphous Sn₅₄Hf₂₆Si₁₂W₈ oxide", "nominal_atomic_percent": {"Hf": 8.44, "O": 67.53, "Si": 3.9, "Sn": 17.53, "W": 2.6}, "how_its_cells_were_made": "The learned potential PET-MAD-S 1.6 cooled 6 melts of about 101 atoms (starting temperature 3500 to 4500 K) at 77 to 98 K/ps, with its pressure corrected to DFT's, to 45% of their starting temperature, and then to 300 K in a few ps. VASP, in r²SCAN+rVV10 without spin, then relaxed each glass's atoms and volume at 0 K. Springs kept the hot anions from pairing. So fast a quench leaves more disorder than a real glass has, and the composition may really crystallise or unmix.", "cell": "Number 3 of 5. One cell's values scatter about the glass's.", "atoms_in_the_cell": {"Hf": 8, "O": 67, "Si": 4, "Sn": 17, "W": 3}, "structure": {"method": "A learned potential's quench, last relaxed in r²SCAN+rVV10 by our DFT code.", "cubic_cell_side_angstrom": 10.961, "positions_angstrom": {"Hf": [[8.01, 5.4, 5.61], [5.1, 7.46, 1.16], [4.85, 6.52, 8.03], [5.02, 3.87, 5.94], [7.4, 4.38, 2.58], [8.91, 10.87, 3.16], [1.47, 0.09, 8.83], [1.41, 3.66, 1.56]], "O": [[0.99, 3.88, 7.98], [3.98, 8.64, 8.11], [8.76, 9.43, 9.52], [5.09, 0.46, 0.5], [6.09, 8.7, 10.75], [6.48, 8.0, 4.8], [3.03, 2.73, 6.66], [7.91, 6.23, 3.64], [9.25, 9.65, 6.67], [8.47, 1.89, 10.59], [3.46, 3.24, 1.42], [3.49, 6.91, 6.3], [8.19, 0.9, 7.78], [10.84, 2.73, 0.56], [8.77, 4.32, 1.1], [9.97, 4.69, 9.76], [10.67, 10.89, 4.53], [4.36, 8.61, 2.56], [1.83, 9.58, 2.43], [3.91, 4.78, 4.72], [0.76, 7.51, 10.85], [6.79, 3.68, 4.48], [0.29, 5.35, 1.64], [10.66, 0.88, 8.13], [3.16, 9.47, 4.79], [1.93, 4.56, 10.63], [8.81, 7.14, 6.25], [0.23, 2.46, 3.15], [6.27, 5.46, 6.47], [6.25, 3.08, 1.41], [1.03, 7.78, 5.65], [8.34, 6.76, 10.59], [4.72, 1.93, 4.79], [6.42, 7.85, 7.87], [10.81, 6.6, 8.14], [6.04, 5.56, 1.77], [6.4, 2.22, 6.77], [4.67, 0.51, 7.04], [10.54, 10.78, 1.96], [9.75, 8.16, 1.36], [8.57, 2.05, 2.14], [2.32, 7.22, 3.43], [9.11, 4.39, 7.02], [2.35, 1.14, 4.42], [10.92, 2.41, 5.84], [4.45, 3.08, 10.0], [2.8, 6.08, 8.72], [2.17, 1.98, 9.41], [3.64, 8.25, 10.83], [3.1, 10.73, 9.99], [9.32, 4.25, 4.21], [8.59, 9.03, 3.8], [8.61, 1.24, 4.81], [6.16, 0.01, 8.94], [6.73, 10.65, 6.13], [1.56, 4.37, 3.62], [4.38, 4.49, 7.72], [3.59, 6.0, 1.2], [6.77, 0.47, 3.16], [1.94, 1.32, 1.43], [8.07, 10.53, 1.12], [0.6, 5.07, 5.72], [0.18, 10.55, 10.33], [2.19, 10.95, 6.86], [5.18, 5.95, 10.03], [6.97, 8.02, 2.02], [1.03, 9.1, 7.98]], "Si": [[9.29, 2.76, 0.82], [6.43, 0.69, 7.48], [7.49, 7.85, 3.54], [2.97, 8.69, 3.36]], "Sn": [[7.35, 8.74, 6.43], [9.98, 6.16, 0.46], [4.76, 9.68, 9.66], [2.61, 8.72, 6.61], [6.78, 1.14, 1.22], [4.84, 4.44, 0.51], [2.5, 6.59, 10.59], [6.67, 1.54, 4.82], [8.03, 8.65, 0.25], [3.44, 1.56, 0.12], [10.54, 8.14, 6.89], [2.83, 3.88, 8.89], [1.1, 0.53, 3.07], [0.4, 9.25, 0.9], [9.18, 0.36, 9.47], [9.81, 0.68, 6.29], [2.32, 5.94, 4.89]], "W": [[10.49, 4.86, 8.1], [0.03, 3.66, 4.57], [3.35, 1.16, 5.94]]}}, "density": {"method": "The volume that VASP's r²SCAN+rVV10 gave after the learned potential's quench.", "known_error": "It was 4% from the measured density (root mean square) in 45 oxide glasses and dense films.", "g_per_cm3": 6.53}, "thermal_conductivity": {"method": "Calculated by the harmonic theory of Allen and Feldman, in r²SCAN+rVV10 without spin, by our plane-wave PAW DFT code. That relaxed the cell's atoms again at its volume, to 0.003 eV/Å, and found its force constants by perturbation theory, at 500 eV and Γ. They were interpolated to 4×4×4 wavevectors, with the long-ranged forces of the Born charges. A mode's diffusivity sums its couplings to the others by the heat flux, and we gave that sum's delta function a Gaussian's standard deviation of 1.2 meV, which is four spacings of the lower half of the modes. The modes have Bose–Einstein statistics, and the structure is frozen at every temperature. Anharmonicity, the long free paths of sound waves, any electrons' heat and a film's interfaces are left out.", "known_error": "It usually reads low, and it failed its check on films. For about 55 bulk oxide glasses at room temperature, it gave a median 0.8 of the measured value, and 0.65 to 1.1 for eight in ten. About a quarter of those were measured as diffusivities, which we multiplied by our own heat capacities. For 19 oxide and nitride films the median was 0.8 too, but that range was 0.5 to 1.6, and it predicted the changes between one laboratory's films no better than assuming none. In–Zn and In–Ga–Zn oxides read 0.45 to 0.75, and no oxide of Hf or Zr could be checked. Other temperatures are nearly unchecked, and the cold values can be much lower still, as Si₃N₄'s was at 100 K.", "at_300_k_w_per_m_k": 0.647, "along_x_y_and_z_at_300_k_w_per_m_k": [0.678, 0.669, 0.595], "by_temperature_w_per_m_k": {"100 K": 0.35, "150 K": 0.464, "200 K": 0.546, "250 K": 0.605, "300 K": 0.647, "400 K": 0.702, "500 K": 0.733, "600 K": 0.752}}, "dielectric_response": {"method": "Perturbation theory in r²SCAN+rVV10 by our DFT code, on a shifted 2×2×2 mesh, with the ions' part from the harmonic modes at Γ. One soft mode can dominate that part in a cell.", "known_error": "These weren't themselves checked against measurements. In 356 oxide cells both constants were a median 2% above those of a method in VASP, whose static constant erred by about 25% against measured oxides. That one was 1.6 to 1.8 times too high for five of nine films with much La or Zr, and only 0.4 to 0.6 of the four highest measured constants, those of Nb₂O₅, SrTa₂O₆, LaLuO₃ and a bismuth borate.", "electronic_dielectric_constant": 3.9, "static_dielectric_constant": 13.7, "mean_born_charges_e": {"Hf": 4.92, "O": -2.08, "Si": 3.58, "Sn": 4.13, "W": 5.24}}, "notes_on_the_results": {"remarks": ["One melt gave no relaxation. The relaxation stalled."]}, "run_times": ["r²SCAN+rVV10 relaxation, perturbation theory with a field and Allen–Feldman sums in our DFT code (99 atoms): 723 s on 16 vCPUs (AMD EPYC)."]}